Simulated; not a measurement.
{"reaction": "Al(tBu)Cl2 → AlHCl2 + Me2C=CH2", "what": "β-Hydride elimination from tBu in (tert-butyl)dichloroaluminium, in the gas", "ligands": {"tBu": "tert-butyl"}, "about": "Each species is calculated as one uncharged molecule in vacuum, in its lowest form found, whatever its form in a real solid, liquid or vapour. Molecules are chosen to fill series, and some have never been made.", "series": ["β-Hydride elimination from tBu in M(tBu)Cl2, in the gas", "β-Hydride elimination from X in AlCl2X, in the gas", "β-Hydride elimination from tBu in Al(tBu)Z2, in the gas"], "method": {"program": "The DFT code, in Gaussian basis sets, with all electrons and scalar relativity (X2C).", "structures": "Shapes, conformers and spins were searched with the learned potential OrbMol-v2. The lowest few of each spin were then relaxed in PBE0-D3(BJ), which also gave the harmonic vibrations. That used x2c-TZVPPall on C and H, and the energies' basis on other atoms.", "energies": "Single points on those structures, each with a search for lower electronic states, in x2c-TZVPPall (quadruple zeta from K on) with added diffuse functions, and with no counterpoise correction. Open shells are unrestricted, and so is a singlet where that lowers it. Each species has the spin that is lowest in ωB97M-V, which is the main method. ωB97M(2) is a double hybrid.", "CCSD(T)": "On restricted Hartree–Fock orbitals, in x2c-TZVPPall, plus MP2's change on going to x2c-QZVPPall with added diffuse functions. Hf to Hg instead have cc-pwCVTZ-PP and cc-pwCVQZ-PP, with core potentials. The valence is correlated, with any shells just under it, and the rest is frozen. It isn't extrapolated to a complete basis.", "thermal_terms": "An ideal gas at 1 bar, of rigid rotors with PBE0-D3(BJ)'s unscaled harmonic vibrations. The entropy of modes under about 100 cm⁻¹ is damped by Grimme's formula. Only one conformer counts, so entropies and free energies of floppy molecules are rough. All the methods share these terms, and the spin–orbit shift.", "charges_and_bond_orders": "Intrinsic charges and spin populations come from the DFT code's own form of intrinsic atomic orbitals, and bond orders are Wiberg–Mayer indices in similar orbitals.", "spin_orbit_coupling": "Only degenerate radicals' first-order lowering is counted, from their PBE0 orbitals, or for a free atom from the DFT code's built-in PBE atom."}, "check_against_measurements": "This kind of step is unchecked, as the check had no such case. On 16 measured enthalpies of reductive elimination (of H2, CH4, SiH4 or a halogen, mostly from groups 13 and 14), ωB97M-V is off by a mean of 11 kJ/mol (3.7%), and passes the marks that were set beforehand.", "check_of_the_search": "Of 139 random reactions that were searched again, with 2.5 times the effort and other random starts, 0 of 263 species and 2 of 32 saddles came out over 4 kJ/mol lower. The largest fall in a barrier was 41 kJ/mol (13%). The reaction enthalpies moved by a mean of 0.1 kJ/mol (0.04%). That leaves out 1 whose repeat hadn't ended.", "products_less_reactants": {"enthalpy_at_298_K_kJ_per_mol": {"ωB97M-V": 97.5, "PBE0-D3(BJ)": 107.5, "r²SCAN-D4": 98.2, "ωB97M(2)": 98.2, "CCSD(T)": 93.5}, "agreement": "The 5 values agree on its sign. They span 14 kJ/mol, or 14% of ωB97M-V's.", "its_parts_kJ_per_mol": {"ωB97M-V electronic energy": 113.5, "spin–orbit shift": 0.0, "PBE0-D3(BJ) zero-point energy": -16.3, "heating to 298 K": 0.3}, "PBE0-D3(BJ)_entropy_at_298_K_J_per_mol_K": 150, "ωB97M-V_Gibbs_energy_at_1_bar_kJ_per_mol": {"298 K": 53, "500 K": 20, "700 K": -12}, "D3(BJ)_dispersion's_part_of_PBE0's_value_kJ_per_mol": 15.1}, "barrier": {"path": "One step, in the reactant's spin, in which a hydrogen moves from the ligand's β carbon to the centre, through a four-membered ring. No other mechanism was searched, and one may be faster.", "search": "It's the lowest found in 16 tries with the learned potential OrbMol-v2, refined in PBE0-D3(BJ). Only the potential's own saddle, which lies close by, was followed downhill to both sides.", "check_against_measurements": "A check on 9 measured activation energies (of β-hydride elimination from alkyls of B, Al and Ga, and of the decay of SiH4, Si2H6 and GeH4) missed its marks, as only 5 gave a saddle in PBE0. With ωB97M-V added for such saddles, 9 of the same cases give one, and ωB97M-V is off by a mean of 10 kJ/mol (6.3%), and most on Si2H6, whose saddle lies under its products. Its changes between like molecules are 83% off, and too few are clear for a verdict.", "from_the_separate_reactants_to_the_saddle_without_tunnelling": {"enthalpy_at_298_K_kJ_per_mol": {"ωB97M-V": 150.7, "PBE0-D3(BJ)": 141.5, "r²SCAN-D4": 131.8, "ωB97M(2)": 156.3, "CCSD(T)": 153.9}, "agreement": "The 5 values agree on its sign. They span 25 kJ/mol, or 16% of ωB97M-V's.", "its_parts_kJ_per_mol": {"ωB97M-V electronic energy": 163.1, "spin–orbit shift": 0.0, "PBE0-D3(BJ) zero-point energy": -10.7, "heating to 298 K": -1.7}, "PBE0-D3(BJ)_entropy_at_298_K_J_per_mol_K": -25, "ωB97M-V_Gibbs_energy_at_1_bar_kJ_per_mol": {"298 K": 158, "500 K": 163, "700 K": 167}, "D3(BJ)_dispersion's_part_of_PBE0's_value_kJ_per_mol": -1.7}, "saddle_in_PBE0-D3(BJ)": {"imaginary_wavenumber_cm⁻¹": 786, "breaking": [{"bond": "C–H", "length_Å": 1.664, "order": 0.33}, {"bond": "Al–C", "length_Å": 2.094, "order": 0.42}], "forming": [{"bond": "Al–H", "length_Å": 1.661, "order": 0.46}], "moving_hydrogen's_intrinsic_charge_e": -0.14, "centre's_intrinsic_charge_e": 0.94, "atoms_Å": "Al 0.000 0.000 0.000; C -2.085 0.695 -0.187; C -1.144 1.748 -0.150; C -1.035 2.572 1.114; C -0.836 2.483 -1.437; H -2.536 0.398 -1.127; H -2.678 0.461 0.691; H -1.435 -0.833 -0.083; H -0.031 2.980 1.245; H -1.728 3.420 1.070; H -1.267 1.992 2.008; H -0.930 1.841 -2.313; H 0.178 2.887 -1.438; H -1.523 3.328 -1.559; Cl 1.137 -0.350 -1.730; Cl 0.854 -0.223 1.905"}}, "rates": {"method": "Transition-state theory for this one path, with no tunnelling or recrossing. It's capped where the step or its reverse would outrun the collisions of hard spheres 5 Å across. It's the forward rate alone, in the high-pressure limit, so a small molecule at a reactor's pressure can be far slower, and a surface far faster. The rates aren't checked against measurements, and an error of 10 kJ/mol changes one 8-fold at 300 °C. The methods share their entropies, whose error can be tenfold too, and isn't in the spread.", "200 °C": {"log10_of_the_rate_per_s": {"ωB97M-V": -4.9, "PBE0-D3(BJ)": -3.9, "r²SCAN-D4": -2.8, "ωB97M(2)": -5.5, "CCSD(T)": -5.2}, "spread_across_methods_in_powers_of_ten": 2.7, "in_ωB97M-V": {"set_by": "the saddle", "ΔH_kJ_per_mol": 150, "log10_of_the_prefactor_of_exp(−ΔH/RT)_per_s": 11.7}}, "300 °C": {"log10_of_the_rate_per_s": {"ωB97M-V": -1.9, "PBE0-D3(BJ)": -1.1, "r²SCAN-D4": -0.2, "ωB97M(2)": -2.4, "CCSD(T)": -2.2}, "spread_across_methods_in_powers_of_ten": 2.2, "in_ωB97M-V": {"set_by": "the saddle", "ΔH_kJ_per_mol": 150, "log10_of_the_prefactor_of_exp(−ΔH/RT)_per_s": 11.7}}, "400 °C": {"log10_of_the_rate_per_s": {"ωB97M-V": 0.2, "PBE0-D3(BJ)": 0.9, "r²SCAN-D4": 1.7, "ωB97M(2)": -0.2, "CCSD(T)": 0.0}, "spread_across_methods_in_powers_of_ten": 1.9, "in_ωB97M-V": {"set_by": "the saddle", "ΔH_kJ_per_mol": 149, "log10_of_the_prefactor_of_exp(−ΔH/RT)_per_s": 11.8}}}, "species": [{"species": "Al(tBu)Cl2", "name": "(tert-butyl)dichloroaluminium", "formula": "C4H9AlCl2", "spin": "singlet", "starts_relaxed": {"by the learned potential": 24, "by DFT, until clearly higher": 1}, "in_PBE0-D3(BJ)": {"bonds_to_the_centre": [{"ligand": "tBu", "count": 1, "distances_Å": {"Al–C": 1.959}, "bond_order": 0.77, "relaxed_force_constant_N_per_m": 215, "ligand's_intrinsic_charge_e": -0.3}, {"ligand": "Cl", "count": 2, "distances_Å": {"Al–Cl": 2.093}, "bond_order": 0.96, "relaxed_force_constant_N_per_m": 253, "ligand's_intrinsic_charge_e": -0.36}], "angles_degrees": {"C–Al–Cl": [121, 123], "Cl–Al–Cl": [117]}, "centre's_charge_e": {"intrinsic": 1.02, "Bader": 2.32}, "dipole_moment_D": 2.21, "highest_filled_level_eV": -7.65, "orbital_gap_eV": 6.66, "zero_point_energy_kJ_per_mol": 325.5, "entropy_at_298_K_J_per_mol_K": 428, "strongest_harmonic_infrared_bands_[cm⁻¹,km/mol]": [[447, 40], [588, 176], [615, 69], [3008, 114], [3113, 39]], "atoms_Å": "Al 0.000 0.000 0.000; C -2.831 0.449 0.015; C -1.522 1.231 -0.086; C -1.402 2.166 1.123; C -1.498 2.051 -1.372; H -2.986 -0.209 -0.843; H -3.678 1.147 0.046; H -2.878 -0.163 0.919; H -0.491 2.771 1.091; H -2.250 2.862 1.137; H -1.415 1.621 2.071; H -1.603 1.425 -2.261; H -0.573 2.622 -1.480; H -2.330 2.766 -1.373; Cl 1.678 0.184 -1.238; Cl 0.046 -1.539 1.420"}}, {"species": "AlHCl2", "name": "dichlorohydridoaluminium", "formula": "HAlCl2", "spin": "singlet", "starts_relaxed": {"by the learned potential": 16, "by DFT, until clearly higher": 3}, "in_PBE0-D3(BJ)": {"bonds_to_the_centre": [{"ligand": "H", "count": 1, "distances_Å": {"Al–H": 1.561}, "bond_order": 0.88, "relaxed_force_constant_N_per_m": 231, "ligand's_intrinsic_charge_e": -0.23}, {"ligand": "Cl", "count": 2, "distances_Å": {"Al–Cl": 2.081}, "bond_order": 0.97, "relaxed_force_constant_N_per_m": 269, "ligand's_intrinsic_charge_e": -0.36}], "angles_degrees": {"Cl–Al–Cl": [118], "Cl–Al–H": [121]}, "centre's_charge_e": {"intrinsic": 0.96, "Bader": 2.33}, "dipole_moment_D": 1.05, "highest_filled_level_eV": -9.34, "orbital_gap_eV": 7.85, "zero_point_energy_kJ_per_mol": 25.9, "entropy_at_298_K_J_per_mol_K": 289, "strongest_harmonic_infrared_bands_[cm⁻¹,km/mol]": [[450, 102], [481, 42], [583, 36], [655, 290], [2009, 100]], "atoms_Å": "Al 0.000 0.000 0.000; H 0.319 0.929 -1.214; Cl 1.432 -0.376 1.463; Cl -1.868 -0.896 0.199"}}, {"species": "Me2C=CH2", "name": "isobutene", "formula": "C4H8", "smiles": "C=C(C)C", "spin": "singlet"}], "run_times": ["search over shapes, conformers and spins, with the learned potential OrbMol-v2, 3 runs (4 to 16 atoms): 18 to 37 s each on 4 vCPUs (AMD EPYC, Intel Xeon).", "PBE0-D3(BJ) relaxations and vibrations, in the DFT code (16 atoms): 130 s on 8 vCPUs (AMD EPYC).", "single points in four functionals, with PBE0's charges and bond orders, in the DFT code, 2 runs (16 atoms): 84 to 97 s each on 8 vCPUs (AMD EPYC).", "PBE0-D3(BJ) relaxations and vibrations, in the DFT code, 2 runs (4 to 12 atoms): 16 to 48 s each on 4 vCPUs (AMD EPYC).", "single points in four functionals, with PBE0's charges and bond orders, in the DFT code, 2 runs (4 to 12 atoms): 25 to 53 s each on 4 vCPUs (AMD EPYC).", "CCSD(T) in a triple-zeta basis, and MP2 in a quadruple-zeta one, in the DFT code, 2 runs (16 atoms): 181 to 207 s each on 16 vCPUs (AMD EPYC).", "CCSD(T) in a triple-zeta basis, and MP2 in a quadruple-zeta one, in the DFT code (4 atoms): 13 s on 4 vCPUs (AMD EPYC).", "CCSD(T) in a triple-zeta basis, and MP2 in a quadruple-zeta one, in the DFT code (12 atoms): 16 s on 8 vCPUs (AMD EPYC).", "search for the saddle point, with the learned potential OrbMol-v2 (16 atoms): 150 s on 4 vCPUs (AMD EPYC).", "PBE0-D3(BJ) saddle search and vibrations, in the DFT code (16 atoms): 96 s on 8 vCPUs (AMD EPYC)."]}